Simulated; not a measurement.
{"property": "hyperfine couplings of a paramagnetic defect, as ESR and ENDOR would see them", "host": "wurtzite AlN", "formula": "AlN", "defect": "Ge on a site of Al next to Zn on a site of Al", "symbol": "Ge_Al–Zn_Al", "charge": -1, "spin_S": "1/2", "method": "Every coupling is calculated by DFT, and not measured, in the plane-wave PAW program VASP 6.6.1 (a patched build), with the tensors as in Szász, Hornos, Marsman and Gali (Phys. Rev. B 88, 075202). Each is under its method's name: the screened hybrid HSE06; DD-PBE0, an unscreened hybrid with a share of 1/ε∞ = 0.236 of exact exchange (with ε∞ from r²SCAN in our DFT code); the meta-GGA r²SCAN; or the GGA PBEsol. With less exact exchange a trapped carrier tends to spread further. The cell has 160 sites, on r²SCAN's lattice from our DFT code, with the Γ point alone, a cutoff of 400 eV and the PAW files Al_GW, Ge_d_GW, N and Zn_GW. The starting structure and the spin came from an earlier search over sites, shapes and spins, in r²SCAN and HSE06 in our DFT code. HSE06 relaxed it at that spin, aiming at forces under 0.05 eV/Å. Each method was then made self-consistent at that one structure and spin, from HSE06's orbitals. To show the one k-point's error, which is probably smaller in the hybrids, PBEsol was also run on a 2×2×2 Monkhorst–Pack mesh. The contact term includes VASP's perturbative term for the core's polarisation at N, which VASP finds with a GGA's potential in every method. It leaves out the frozen core's polarisation at Al, Ge and Zn. The calculation is scalar-relativistic, with no spin–orbit coupling, and so has no g shift and no orbital term. It has no vibrations either. Nuclear spins, moments and abundances are from EasySpin's table, after Stone (IAEA INDC(NDS)-0658 and 0650). For Zn the quadrupole moment is from Stone's later table (INDC(NDS)-0833).", "lab_check": "For nuclei other than transition-metal guests' own, the method passed its check against 73 measured couplings of 45 centres: HSE06's median error in a coupling's size was 7%, with 65 within 30%. DD-PBE0's was 7%, r²SCAN's 10% and PBEsol's 19%. HSE06's median error in 16 measured quadrupole couplings' sizes was 8%, and 58 of 71 centres had the point group of their source's model. Signs weren't checked, and many of the measured values were read from abstracts or from others' tables. Another 8 measured centres have no finished calculation.", "known_error": "In tests in HSE06 on a few centres, the largest coupling of the atom with the most spin changed by up to 7% in a cell twice as large (5 centres, in SiC, AlN, Si₃N₄ and HfO₂), by up to 3% with a higher cutoff and finer grids (9 centres), and by under 1% when relaxed further (10). In the first two of those tests, weaker couplings changed by up to 11% and 6%. All of those were at the Γ point. For five more centres in smaller cells of InGaZnO₄, In₂O₃ and ZnO, three of them at a mean-value point, the higher cutoff and finer grids changed none by over 4%. In narrower gaps the spin reaches further, and the errors are larger: for Se⁺ in Si, in PBEsol, 512 sites on a mesh changed the nearest Si's coupling by about 20%, and a weaker one by over a factor of two. Each PAW file was tested on a few small radicals or free ions, against all-electron X2C in PySCF in the same functional, with the coupling's operator by our own code. Each isotope below has VASP's error in a for the worst test with s-like spin, and for the worst with pure p or d spin, whose a comes from polarisation alone, where there was such a test. Those errors are percentages of the all-electron HSE06 value, and a positive one lies on the side away from zero. With p or d spin, much of r²SCAN's and PBEsol's difference from HSE06 in a is this error in the core's treatment, so b and the atoms' spins compare the functionals more fairly. The field gradients weren't tested in that way. Quadrupole couplings of B, Zn, Ga, Ge and In may be somewhat off. Searching 61 defects again, with three times the random moves, found a lower state at 7 of their 183 stable charges (4%).", "definitions": "Couplings are for H = S·A·I, with the state's whole spin S, and include the sign of the isotope's magnetic moment. The isotropic part a is the contact term. The axial part b is half of the dipolar principal value of largest size, so an axial tensor has a + 2b along its axis and a − b across it. At g = 2, 28.0 MHz splits a line by 1 mT. Vzz is the electric field gradient's principal value of largest size, and η is |Vxx − Vyy|/|Vzz|. In the methods other than HSE06, b and Vzz are from the principal values whose axes lie nearest to HSE06's. An atom's spin is the net spin, in electrons, of all the space that is nearer to it than to any other atom, so a vacancy's is shared among its neighbours. The parts by angular momentum are those within its PAW sphere, which misses much of a diffuse orbital and can take in some of a neighbour's. Places are in Å from the defect's middle. They and the axes are in the Cartesian frame of the primitive cell below. A small v is a vacancy.", "notes": ["In the search this charge was never the lowest, at any Fermi level in the gap, so it would be seen only out of equilibrium, as after light or irradiation.", "The quadrupole coupling of Al may be somewhat too small, through its PAW file."], "structure_in_HSE06": {"in_words": "One Ge lies on a 4-fold site of Al, with 4 N at 1.90 to 2.00 Å. One Zn lies on a 4-fold site of Al, with 4 N at 2.01 to 2.06 Å. Those two atoms are 3.24 Å apart.", "atoms_as_element_x_y_z_spin": ["Ge -0.83 1.39 0.01 0.28", "Zn 0.83 -1.39 -0.01 0.00", "N 0.76 0.57 -0.63 0.00", "N -0.64 3.22 -0.72 0.14", "N -2.32 0.28 -0.72 0.15", "N -0.65 1.27 2.00 0.13", "N -0.79 -2.38 -0.67 0.00", "N 2.50 -2.34 -0.66 0.00", "N 0.87 -1.41 2.02 0.00"]}, "spin_on_all_atoms_by_element": {"HSE06": {"Al": 0.18, "Ge": 0.28, "N": 0.54, "Zn": 0.0}, "DD-PBE0": {"Al": 0.18, "Ge": 0.28, "N": 0.54, "Zn": 0.0}, "r²SCAN": {"Al": 0.17, "Ge": 0.27, "N": 0.56, "Zn": 0.0}, "PBEsol": {"Al": 0.22, "Ge": 0.23, "N": 0.55, "Zn": 0.0}, "PBEsol on the mesh": {"Al": 0.19, "Ge": 0.26, "N": 0.55, "Zn": 0.0}}, "isotopes": {"⁷³Ge": {"I": "9/2", "γ/2π_MHz/T": -1.49, "Q_barn": -0.19, "natural_abundance_percent": 7.73, "tests_on_radicals": {"with s-like spin": {"all_electron_a_in_HSE06_MHz": -209, "VASP's_error_percent": {"HSE06": -3, "r²SCAN": -4, "PBEsol": 0}}, "with pure p spin": {"all_electron_a_in_HSE06_MHz": -60.2, "VASP's_error_percent": {"HSE06": -12, "r²SCAN": -18, "PBEsol": 1}}, "VASP's_error_in_b_in_HSE06_percent": -1}}, "⁶⁷Zn": {"I": "5/2", "γ/2π_MHz/T": 2.669, "Q_barn": 0.122, "natural_abundance_percent": 4.1, "tests_on_radicals": {"with s-like spin": {"all_electron_a_in_HSE06_MHz": 577, "VASP's_error_percent": {"HSE06": -2, "r²SCAN": -1, "PBEsol": 0}}, "VASP's_error_in_b_in_HSE06_percent": 3}}, "¹⁴N": {"I": "1", "γ/2π_MHz/T": 3.078, "Q_barn": 0.02044, "natural_abundance_percent": 99.632, "tests_on_radicals": {"with s-like spin": {"all_electron_a_in_HSE06_MHz": 127, "VASP's_error_percent": {"HSE06": 2, "r²SCAN": 13, "PBEsol": 5}}, "with pure p spin": {"all_electron_a_in_HSE06_MHz": 26.2, "VASP's_error_percent": {"HSE06": 6, "r²SCAN": 67, "PBEsol": 22}}, "VASP's_error_in_b_in_HSE06_percent": 3}}, "²⁷Al": {"I": "5/2", "γ/2π_MHz/T": 11.103, "Q_barn": 0.1466, "natural_abundance_percent": 100.0, "tests_on_radicals": {"with s-like spin": {"all_electron_a_in_HSE06_MHz": 640, "VASP's_error_percent": {"HSE06": -1, "r²SCAN": -5, "PBEsol": 0}}, "with pure p spin": {"all_electron_a_in_HSE06_MHz": -118, "VASP's_error_percent": {"HSE06": 4, "r²SCAN": 11, "PBEsol": -4}}, "VASP's_error_in_b_in_HSE06_percent": 0}}}, "about_the_shells": "No symmetry was imposed on the runs. The approximate point group has those of the crystal's operations that keep the nearby atoms within 0.07 Å (0.2 Å in a flexible network, if its bonds match), and the main spins and their couplings within 15%, in HSE06 or on a mesh if one was run. Spins and tensors are averaged over it, since the supercell and its k-point often have less symmetry than the defect. Where they split like nuclei by more than that, the group found is too low. A shell is the nuclei of one element that lie about as far from the defect's middle and whose principal values match within about 5% of the largest, by symmetry or by chance. Its values are their mean, and its place, neighbours and axis are those of one of them. Only the defect's own atoms, those with the most spin and the most strongly coupled are given, and none that lies nearly as close to the defect's image in the next cell. The values are for one frozen structure, whose spin can be gathered on fewer atoms than ESR finds. A real centre that hops or tunnels between like distortions shows their average, and one on another of the host's sites may differ.", "approximate_point_group": "C1", "shells": [{"nucleus": "⁷³Ge", "count": 1, "role": "the defect's own and the one with the most spin in HSE06", "place_Å": "-0.83 1.39 0.01", "neighbours": "4 N at 1.90 to 2.00 Å", "spin_on_each_atom": {"HSE06": 0.278, "DD-PBE0": 0.276, "r²SCAN": 0.273, "PBEsol": 0.232, "PBEsol on the mesh": 0.262}, "spin_in_its_sphere_in_HSE06": {"s": 0.136, "p": 0.046, "d": 0.011}, "isotropic_a_MHz": {"HSE06": -516, "DD-PBE0": -516, "r²SCAN": -512, "PBEsol": -471, "PBEsol on the mesh": -526}, "axial_b_MHz": {"HSE06": -9.25, "DD-PBE0": -9.15, "r²SCAN": -9.04, "PBEsol": -5.98, "PBEsol on the mesh": -6.94}, "principal_values_in_HSE06_MHz": [-535, -507, -507], "axis_of_b_in_HSE06": "0.82 -0.45 -0.35", "quadrupole_coupling_eQVzz/h_MHz": {"HSE06": 41.9, "DD-PBE0": 41.5, "r²SCAN": 39.4, "PBEsol": 30.8, "PBEsol on the mesh": 33.6}, "η_in_HSE06": 0.25}, {"nucleus": "⁶⁷Zn", "count": 1, "role": "the defect's own", "place_Å": "0.83 -1.39 -0.01", "from_the_nearest_atom_with_the_most_spin_Å": 3.24, "neighbours": "4 N at 2.01 to 2.06 Å", "spin_on_each_atom": {"HSE06": 0.0, "DD-PBE0": 0.0, "r²SCAN": 0.0, "PBEsol": 0.001, "PBEsol on the mesh": 0.001}, "isotropic_a_MHz": {"PBEsol": 1.89, "PBEsol on the mesh": -0.14}, "axial_b_MHz": {"HSE06": 0.06, "DD-PBE0": 0.06, "r²SCAN": 0.06, "PBEsol": 0.06, "PBEsol on the mesh": 0.08}, "principal_values_in_HSE06_MHz": [0.34, 0.18, 0.12], "axis_of_b_in_HSE06": "0.75 -0.64 -0.20", "quadrupole_coupling_eQVzz/h_MHz": {"HSE06": 3.67, "DD-PBE0": 3.67, "r²SCAN": 3.63, "PBEsol": 3.66, "PBEsol on the mesh": 3.54}, "η_in_HSE06": 0.66}, {"nucleus": "¹⁴N", "count": 1, "place_Å": "-2.32 0.28 -0.72", "from_the_nearest_atom_with_the_most_spin_Å": 1.99, "neighbours": "3 Al at 1.87 to 1.89 Å and 1 Ge at 1.99 Å", "spin_on_each_atom": {"HSE06": 0.149, "DD-PBE0": 0.149, "r²SCAN": 0.15, "PBEsol": 0.132, "PBEsol on the mesh": 0.143}, "spin_in_its_sphere_in_HSE06": {"s": 0.025, "p": 0.086}, "isotropic_a_MHz": {"HSE06": 76.7, "DD-PBE0": 76.7, "r²SCAN": 79.4, "PBEsol": 70.5, "PBEsol on the mesh": 70.3}, "core's_part_of_a_in_HSE06_MHz": -5.32, "axial_b_MHz": {"HSE06": 6.52, "DD-PBE0": 6.54, "r²SCAN": 6.64, "PBEsol": 5.53, "PBEsol on the mesh": 6.12}, "principal_values_in_HSE06_MHz": [89.7, 70.3, 70.1], "axis_of_b_in_HSE06": "0.51 0.71 0.49", "quadrupole_coupling_eQVzz/h_MHz": {"HSE06": 1.4, "DD-PBE0": 1.4, "r²SCAN": 1.43, "PBEsol": 1.5, "PBEsol on the mesh": 1.36}, "η_in_HSE06": 0.2}, {"nucleus": "¹⁴N", "count": 1, "place_Å": "-0.64 3.22 -0.72", "from_the_nearest_atom_with_the_most_spin_Å": 1.99, "neighbours": "3 Al at 1.86 to 1.88 Å and 1 Ge at 1.99 Å", "spin_on_each_atom": {"HSE06": 0.144, "DD-PBE0": 0.145, "r²SCAN": 0.146, "PBEsol": 0.127, "PBEsol on the mesh": 0.14}, "spin_in_its_sphere_in_HSE06": {"s": 0.024, "p": 0.083}, "isotropic_a_MHz": {"HSE06": 74.8, "DD-PBE0": 74.7, "r²SCAN": 77.5, "PBEsol": 68.5, "PBEsol on the mesh": 66.4}, "core's_part_of_a_in_HSE06_MHz": -5.12, "axial_b_MHz": {"HSE06": 6.31, "DD-PBE0": 6.33, "r²SCAN": 6.44, "PBEsol": 5.3, "PBEsol on the mesh": 5.98}, "principal_values_in_HSE06_MHz": [87.4, 68.6, 68.4], "axis_of_b_in_HSE06": "0.36 0.80 -0.48", "quadrupole_coupling_eQVzz/h_MHz": {"HSE06": 1.28, "DD-PBE0": 1.28, "r²SCAN": 1.31, "PBEsol": 1.41, "PBEsol on the mesh": 1.24}, "η_in_HSE06": 0.32}, {"nucleus": "¹⁴N", "count": 1, "place_Å": "-0.65 1.27 2.00", "from_the_nearest_atom_with_the_most_spin_Å": 2.0, "neighbours": "3 Al at 1.87 to 1.89 Å and 1 Ge at 2.00 Å", "spin_on_each_atom": {"HSE06": 0.128, "DD-PBE0": 0.129, "r²SCAN": 0.13, "PBEsol": 0.115, "PBEsol on the mesh": 0.126}, "spin_in_its_sphere_in_HSE06": {"s": 0.023, "p": 0.07}, "isotropic_a_MHz": {"HSE06": 71.9, "DD-PBE0": 72.1, "r²SCAN": 74.3, "PBEsol": 68.6, "PBEsol on the mesh": 67.6}, "core's_part_of_a_in_HSE06_MHz": -4.12, "axial_b_MHz": {"HSE06": 5.34, "DD-PBE0": 5.37, "r²SCAN": 5.45, "PBEsol": 4.56, "PBEsol on the mesh": 5.13}, "principal_values_in_HSE06_MHz": [82.6, 66.7, 66.4], "axis_of_b_in_HSE06": "0.30 -0.18 0.94", "quadrupole_coupling_eQVzz/h_MHz": {"HSE06": 1.42, "DD-PBE0": 1.42, "r²SCAN": 1.45, "PBEsol": 1.53, "PBEsol on the mesh": 1.36}, "η_in_HSE06": 0.32}, {"nucleus": "²⁷Al", "count": 1, "place_Å": "0.90 0.36 2.51", "from_the_nearest_atom_with_the_most_spin_Å": 3.21, "neighbours": "4 N at 1.84 to 1.90 Å", "spin_on_each_atom": {"HSE06": 0.015, "DD-PBE0": 0.015, "r²SCAN": 0.015, "PBEsol": 0.015, "PBEsol on the mesh": 0.015}, "spin_in_its_sphere_in_HSE06": {"s": 0.002, "p": 0.004, "d": 0.002}, "isotropic_a_MHz": {"PBEsol": 23.8, "PBEsol on the mesh": 17.9}, "axial_b_MHz": {"HSE06": 2.14, "DD-PBE0": 2.14, "r²SCAN": 2.11, "PBEsol": 1.79, "PBEsol on the mesh": 2.15}, "principal_values_in_HSE06_MHz": [26.7, 20.4, 20.2], "axis_of_b_in_HSE06": "0.82 -0.54 -0.19", "quadrupole_coupling_eQVzz/h_MHz": {"HSE06": -4.39, "DD-PBE0": -4.39, "r²SCAN": -4.24, "PBEsol": -4.23, "PBEsol on the mesh": -4.27}, "η_in_HSE06": 0.71}, {"nucleus": "²⁷Al", "count": 1, "place_Å": "-5.34 0.39 2.44", "from_the_nearest_atom_with_the_most_spin_Å": 5.22, "neighbours": "4 N at 1.89 to 1.90 Å", "spin_on_each_atom": {"HSE06": 0.004, "DD-PBE0": 0.004, "r²SCAN": 0.004, "PBEsol": 0.004, "PBEsol on the mesh": 0.003}, "spin_in_its_sphere_in_HSE06": {"s": 0.001, "p": 0.001}, "isotropic_a_MHz": {"PBEsol": 16.1, "PBEsol on the mesh": 10.8}, "axial_b_MHz": {"HSE06": 0.45, "DD-PBE0": 0.45, "r²SCAN": 0.44, "PBEsol": 0.3, "PBEsol on the mesh": 0.41}, "principal_values_in_HSE06_MHz": [14.6, 13.3, 13.2], "axis_of_b_in_HSE06": "0.81 0.57 -0.13", "quadrupole_coupling_eQVzz/h_MHz": {"HSE06": 2.01, "DD-PBE0": 2.01, "r²SCAN": 1.97, "PBEsol": 1.87, "PBEsol on the mesh": 1.89}, "η_in_HSE06": 0.21}, {"nucleus": "²⁷Al", "count": 1, "place_Å": "-2.24 5.77 2.45", "from_the_nearest_atom_with_the_most_spin_Å": 5.21, "neighbours": "4 N at 1.89 to 1.90 Å", "spin_on_each_atom": {"HSE06": 0.004, "DD-PBE0": 0.004, "r²SCAN": 0.004, "PBEsol": 0.004, "PBEsol on the mesh": 0.003}, "spin_in_its_sphere_in_HSE06": {"s": 0.001, "p": 0.001}, "isotropic_a_MHz": {"PBEsol": 16.6, "PBEsol on the mesh": 11.2}, "axial_b_MHz": {"HSE06": 0.48, "DD-PBE0": 0.49, "r²SCAN": 0.48, "PBEsol": 0.34, "PBEsol on the mesh": 0.42}, "principal_values_in_HSE06_MHz": [14.2, 12.8, 12.7], "axis_of_b_in_HSE06": "0.03 0.99 0.14", "quadrupole_coupling_eQVzz/h_MHz": {"HSE06": 1.94, "DD-PBE0": 1.95, "r²SCAN": 1.9, "PBEsol": 1.8, "PBEsol on the mesh": 1.82}, "η_in_HSE06": 0.18}], "agreement_between_methods": {"about": "Each is against HSE06. The overlap is 1 − Σ|s − s′|/Σ(|s| + |s′|) over all atoms, and is 1 where their spins are the same. The counts and the mean are over the shells above that have a principal value of 5 MHz or more in HSE06, and the mean is of the changes' sizes, in the principal value whose axis lies nearest to that of HSE06's largest. DD-PBE0 has nearly HSE06's share of exact exchange in this host, so their agreement is little test.", "DD-PBE0": {"overlap_of_the_atoms'_spins": 1.0, "shells_with_the_same_sign_of_a": "7 of 7", "same_strongest_shell": true, "mean_change_in_the_largest_principal_value_percent": 0}, "r²SCAN": {"overlap_of_the_atoms'_spins": 0.98, "shells_with_the_same_sign_of_a": "7 of 7", "same_strongest_shell": true, "mean_change_in_the_largest_principal_value_percent": 3}, "PBEsol": {"overlap_of_the_atoms'_spins": 0.89, "shells_with_the_same_sign_of_a": "7 of 7", "same_strongest_shell": true, "mean_change_in_the_largest_principal_value_percent": 10}}, "host_crystal": {"space_group": "P6_3mc", "primitive_cell_Å": ["3.1071 0.0000 0.0000", "-1.5536 2.6908 0.0000", "0.0000 0.0000 4.9789"], "supercell_matrix": [[-4, 0, 0], [1, -2, 2], [2, 5, 0]], "nearest_image_Å": 12.4}, "run_times": ["a rough start in PBEsol or PBEsol+U, an HSE06 relaxation, and the couplings in HSE06 and then in the three other methods, and in PBEsol on a mesh, in VASP (160 atoms): 4,977 s on 16 vCPUs (AMD EPYC)."]}